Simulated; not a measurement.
{"formula": "Au3Sn4", "space_group": "C2/m", "property": "Mössbauer parameters", "of": {"nucleus": "197Au"}, "method": {"name": "r²SCAN", "program": "dft", "known_error": "Those of linear gold(I) were 11 to 38% too small, and those of square-planar gold(III) up to 1.9 mm/s off, most of all where the measured one is near zero."}, "notes": ["Spin–orbit coupling is left out, which can move the gradients at and beside Au and Sn. In our tests it moved some heavy elements' by next to nothing, and Bi's in Bi₂Se₃ by over half.", "The line was fitted to shifts from −1.47 to +2.45 mm/s, so one outside that range may be further off."], "caution": "Some of these results are doubtful; see the notes after them.", "structure": {"cell": {"a": 7.883, "b": 4.553, "c": 9.738, "beta": 106.13}, "sites": [["Au", "2a", 0, 0, 0], ["Au", "4i", 0.0986, 0, 0.301], ["Sn", "4i", 0.2031, 0, 0.6064], ["Sn", "4i", 0.3783, 0, 0.1345]], "relaxed_in": "r²SCAN", "starting_structure": "a calculated one from the Alexandria database"}, "values": {"sites": {"Au1": {"isomer_shift_mm_per_s": null, "quadrupole_splitting_mm_per_s": -1.1, "Vzz_1e21_V_per_m2": -10.4, "asymmetry": 0.07, "Vzz_axis": "towards a neighbouring Au"}, "Au2": {"isomer_shift_mm_per_s": null, "quadrupole_splitting_mm_per_s": -0.46, "Vzz_1e21_V_per_m2": -4.33, "asymmetry": 0.18, "Vzz_axis": "along its bonds to Au and Sn"}}}, "ground_state": {"method": "r²SCAN", "program": "dft", "energy_above_hull_meV_per_atom": 23, "magnetic_order": "none"}, "notes_on_the_results": {"notes": ["The parameters are for atoms at rest. Velocities are for the γ ray of 77.3 keV. The splitting has the sign of eQVzz, for the ground level's tabulated quadrupole moment Q of +547 mb (Stone, IAEA, INDC(NDS)-0833, 2021). A site's number counts its element's sites in the structure's order.", "At Au1 the isomer shift comes out as +2.57 mm/s.", "At Au2 the isomer shift comes out as +2.79 mm/s.", "At Au2, a coarser mesh of k-points changes the quadrupole splitting by 0.03 mm/s.", "By Löwdin's projections in the DFT code, Au1's d orbitals hold 9.64 electrons, and dxy + dx²−y² − (dxz + dyz)/2 − dz² is −0.01, with z along the axis of Vzz; Au2's d orbitals hold 9.60 electrons, and dxy + dx²−y² − (dxz + dyz)/2 − dz² is +0.01, with z along the axis of Vzz. These counts move charge from anions to cations, so they compare only between sites with like neighbours, and to about 0.03 electron. A positive imbalance makes Vzz more positive, but uneven p orbitals, which aren't counted, often outweigh it.", "The isomer shift is against a source in Pt, from the density at the nucleus by a straight line that is fitted to the measured shifts of 12 sites. It misses those by nearly a fifth of their range, so the shift isn't given as a value.", "The remaining notes are on the crystal's structure and ground state.", "The crystal's structure is within 0.1 Å of space group R-3m."]}, "run_times": {"this_property": ["r²SCAN single point with electric field gradients (7 atoms, 2,592 k-points): 88 s on 16 vCPUs (Intel Xeon).", "r²SCAN single point with electric field gradients on a coarser k-mesh as a check (7 atoms, 1,152 k-points): 70 s on 4 vCPUs (Intel Xeon).", "r²SCAN single point (7 atoms, 540 k-points): 13 s on 16 vCPUs (AMD EPYC).", "Together these used 32 vCPU-minutes."]}}